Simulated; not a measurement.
{"formula": "Mg3FeCr8O16", "space_group": "P1", "property": "altermagnetism and spin splitting", "method": {"name": "r²SCAN+U (U = 2.5 eV on Fe and 1 eV on Cr)", "program": "dft", "known_error": "Its classing of a given order agreed with a second analysis for all 137 antiferromagnets in our tests, so it is as sure as the calculated order and structure."}, "notes": ["The remaining notes are on the crystal's structure and ground state.", "In our tests on oxides, the gap in r²SCAN with a U missed measured ones by 0.5 eV on average, and was about as often too wide as too narrow.", "r²SCAN+U can choose the wrong magnetic order, or give one to a crystal that really has none.", "With a U, an order of the d orbitals can distort a crystal far more than it really does."], "structure": {"cell": {"a": 5.885, "b": 5.918, "c": 10.215, "alpha": 89.81, "beta": 73.47, "gamma": 60.21}, "sites": [["Mg", "1a", 0, 0, 0], ["Mg", "1a", 0.0024, 0.5003, 0.4988], ["Mg", "1a", 0.7539, 0.6265, 0.8742], ["Fe", "1a", 0.7487, 0.1226, 0.3752], ["Cr", "1a", 0.3737, 0.813, 0.4382], ["Cr", "1a", 0.3752, 0.0623, 0.1853], ["Cr", "1a", 0.3764, 0.064, 0.6884], ["Cr", "1a", 0.3774, 0.3136, 0.9369], ["Cr", "1a", 0.3781, 0.5625, 0.1864], ["Cr", "1a", 0.3776, 0.5656, 0.6881], ["Cr", "1a", 0.8772, 0.0652, 0.6871], ["Cr", "1a", 0.8783, 0.5601, 0.1864], ["O", "1a", 0.1336, 0.7074, 0.5699], ["O", "1a", 0.135, 0.2067, 0.0661], ["O", "1a", 0.1381, 0.6585, 0.0662], ["O", "1a", 0.1387, 0.931, 0.7961], ["O", "1a", 0.1401, 0.1597, 0.5666], ["O", "1a", 0.1414, 0.4289, 0.2947], ["O", "1a", 0.161, 0.4213, 0.8055], ["O", "1a", 0.1619, 0.9182, 0.3049], ["O", "1a", 0.5929, 0.206, 0.069], ["O", "1a", 0.5937, 0.7086, 0.5683], ["O", "1a", 0.6096, 0.2005, 0.5815], ["O", "1a", 0.6128, 0.4695, 0.308], ["O", "1a", 0.6154, 0.6951, 0.0777], ["O", "1a", 0.6154, 0.9138, 0.304], ["O", "1a", 0.6166, 0.9683, 0.8082], ["O", "1a", 0.6195, 0.4201, 0.8071]], "relaxed_in": "r²SCAN+U (U = 2.5 eV on Fe and 1 eV on Cr)", "starting_structure": "a calculated one from the Materials Project"}, "values": {"is_altermagnet": false, "largest_spin_moment_within_a_sphere_μB": 3.31}, "ground_state": {"method": "r²SCAN+U", "program": "dft", "energy_above_hull_meV_per_atom": 0, "magnetic_order": "antiferromagnetic"}, "notes_on_the_results": {"notes": ["In the calculated order, spins are opposed in all of the Cr2–Cr4 pairs at 2.94 Å and in all of the Cr1–Cr6 pairs at 2.94 Å. An element's sites are numbered as they come in the structure. The real crystal's pattern can be another.", "It isn't an altermagnet, since a translation takes one spin's atoms to the other's, which makes the two spins' bands the same at every k-point. None of the orders that were searched is one.", "The remaining notes are on the crystal's structure and ground state.", "The crystal's relaxation began in space group R3m with 28 atoms in the primitive cell, and didn't keep that symmetry."]}}